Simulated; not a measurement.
{"formula": "Nb3Cr3C", "space_group": "Fd-3m", "property": "lattice thermal conductivity", "of": {"temperature_K": 600}, "method": {"name": "the phonons' Boltzmann equation with three-phonon, four-phonon and isotope scattering but none by electrons, and wave-like tunnelling between branches, on forces from r²SCAN", "program": "The DFT code, phono3py 4.13 and FourPhonon 1.3, with our own scripts for the force constants", "known_error": "In our test on six metals, against the lattice's part in published calculations that have the electrons' scattering, three came within 15% and three were about 2 to 4 times too high, and four carbides and nitrides that we checked for their high values were 4 to 9 times too high."}, "notes": ["The crystal is taken as perfectly ordered, and any mixing of its elements on one kind of site, as in a solid solution, would usually lower the conductivity, and greatly if their masses differ widely.", "The conductivity is a mean over directions, for the perfect lattice as it is at 0 K, whether or not that survives to this temperature.", "The force constants were fitted to the forces in 28 randomly displaced supercells, without the long-range forces of Born charges, which need a gap.", "In r²SCAN the crystal has no gap, or one of under 0.1 eV. Heat that electrons carry, which is most of a good metal's, is left out, and so is their scattering of phonons. In our test, InAs, InSb and black phosphorus, whose calculated gaps are under 0.1 eV, came within 13% of their measured conductivities. Cu, TiC and θ-TaN came within 15% of the lattice's part in published calculations that have that scattering, but W was 4 times as high. Al was about 2 to 3.5 times as high as published even without it. TiN, HfN, TaC and NbC, which were checked for their high values, were 4 to 9 times as high as published lattice parts.", "The strongest bonds set the cubic forces' share, which says little of a loosely held atom.", "The carriers' medians are weighted by the heat that each mode carries, and that of the free path needn't be the product of the other two. These medians follow whichever modes still carry the heat, so more scattering can raise them.", "Branches are counted from the lowest at each wavevector.", "The phonons' mesh has 125 wavevectors, and a listed mode's share of the heat is that of all its equivalent wavevectors together. The modes nearest Γ also stand for the longer waves that the mesh misses, so their shares, and those of the lowest frequencies, depend on the mesh.", "Tunnelling between branches is in the conductivity, and is left out of the shares of the heat and of the medians. Tunnelling isn't calculated again for any figure in grains, with one isotope or without four-phonon scattering.", "The grains' walls are taken to scatter every phonon.", "The heat capacity and the diffusivity too are the vibrations' alone.", "The supercells' electrons are smeared by 0.2 eV, which weakens any anomaly that comes from the Fermi surface.", "Wavevectors q are in the reciprocal axes of the conventional cell.", "The remaining notes are on the crystal's structure and ground state.", "r²SCAN puts the magnetic metals Cr, Fe and Co too low in energy beside many of their compounds, so one that has been made can seem unstable, most of all where that element is among its competing phases."], "structure": {"origin_choice": 2, "cell": {"a": 11.498}, "sites": [["Nb", "48f", 0.4326, 0.125, 0.125], ["Cr", "16c", 0, 0, 0], ["Cr", "32e", 0.2034, 0.2034, 0.2034], ["C", "16d", 0.5, 0.5, 0.5]], "relaxed_in": "r²SCAN", "starting_structure": "a calculated one from the Materials Project"}, "values": {"conductivity_W_per_m_K": 7.7, "isotopically_pure_conductivity_W_per_m_K": 8.1, "conductivity_in_100_nm_grains_W_per_m_K": 5.1, "lattice_thermal_diffusivity_mm2_per_s": 2.6, "isochoric_heat_capacity_MJ_per_m3_K": 2.92, "heat_carriers": {"median_free_path_nm": 57, "median_speed_km_per_s": 3.7, "median_lifetime_ps": 12, "percent_of_heat_capacity_that_carries_half_the_heat": 0.71}, "frequency_below_which_heat_is_carried_cm-1": {"50%": 82, "90%": 172}, "percent_of_heat_by_frequency_cm-1": {"0 to 50": 18, "50 to 75": 24, "75 to 100": 14, "100 to 125": 14, "125 to 150": 15, "150 to 175": 6, "175 to 200": 3, "200 to 225": 1, "over 225": 5}, "percent_of_heat_by_branch": {"1": 17, "2": 20, "3": 27, "4": 3, "5": 3, "6": 1, "7 to 84": 29}, "modes_that_carry_the_most_heat": [{"branch": 3, "at": "q = (1/5, 1/5, 1/5)", "equivalent_wavevectors": 8, "frequency_cm-1": 71, "speed_km_per_s": 6.7, "lifetime_ps": 14, "percent_of_heat": 10.8}, {"branch": 7, "at": "q = (3/5, 1/5, 1/5)", "equivalent_wavevectors": 24, "frequency_cm-1": 128, "speed_km_per_s": 4.8, "lifetime_ps": 12, "percent_of_heat": 10.1}, {"branch": 3, "at": "q = (2/5, 0, 0)", "equivalent_wavevectors": 6, "frequency_cm-1": 82, "speed_km_per_s": 6.6, "lifetime_ps": 15, "percent_of_heat": 7.8}, {"branch": 2, "at": "q = (1/5, 1/5, 1/5)", "equivalent_wavevectors": 8, "frequency_cm-1": 39, "speed_km_per_s": 3.8, "lifetime_ps": 26, "percent_of_heat": 6.6}, {"branch": 1, "at": "q = (1/5, 1/5, 1/5)", "equivalent_wavevectors": 8, "frequency_cm-1": 39, "speed_km_per_s": 3.8, "lifetime_ps": 26, "percent_of_heat": 6.6}, {"branch": 3, "at": "q = (2/5, 2/5, 0)", "equivalent_wavevectors": 12, "frequency_cm-1": 110, "speed_km_per_s": 5.2, "lifetime_ps": 12, "percent_of_heat": 6.2}, {"branch": 2, "at": "q = (3/5, 1/5, 1/5)", "equivalent_wavevectors": 24, "frequency_cm-1": 72, "speed_km_per_s": 3.4, "lifetime_ps": 10, "percent_of_heat": 4.2}, {"branch": 2, "at": "q = (2/5, 2/5, 0)", "equivalent_wavevectors": 12, "frequency_cm-1": 63, "speed_km_per_s": 3.6, "lifetime_ps": 13, "percent_of_heat": 3.5}], "heat_capacity_weighted_anharmonic_linewidth_percent_of_frequency": 0.46, "cubic_forces_at_classical_thermal_displacements_percent_of_harmonic": 16, "four_phonon_percent_of_heat_carrying_phonons_scattering": 7, "tunnelling_percent_of_conductivity": 5}, "ground_state": {"method": "r²SCAN", "program": "dft", "energy_above_hull_meV_per_atom": 139, "magnetic_order": "none"}, "notes_on_the_results": {"notes": ["The conductivity would be 10% higher without four-phonon scattering, and unchanged in the relaxation-time approximation.", "Our own correction for the longest sound waves, which phono3py's mesh samples poorly, gives 18% of the conductivity.", "A separate calculation of its harmonic spectrum, by frozen waves, found no imaginary mode at its own wavevectors."]}, "run_times": {"this_property": ["Drawing of randomly displaced supercells: 1 s on 4 vCPUs (AMD EPYC).", "r²SCAN single point, 32 runs: from 67 s to 6.4 min (both of those: 84 atoms, 18 k-points) on 16 vCPUs, summing to 89 min.", "phono3py and FourPhonon, phonon Boltzmann transport with three-phonon scattering and randomly sampled four-phonon processes, after a fit of force constants to given forces (28 atoms, 125 three-phonon q-points): 58 s on 16 vCPUs (Intel Xeon).", "Together these used 24 vCPU-hours."]}}